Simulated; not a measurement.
{"formula": "CoVSe3", "space_group": "Ama2", "property": "orbital make-up of the electronic states", "method": {"name": "r²SCAN+rVV10, with Löwdin's projections of the states", "program": "our DFT code", "known_error": "In our tests on 61 crystals, our DFT code and VASP agreed within 0.05 eV on a centre and 1 point on a share nine times in ten, but another choice of orbitals often changes a share by 10 to 60% of itself, and typically moves a centre by 0.1 eV, or by 0.3 for an early metal's d and 0.7 for a metal's p."}, "notes": ["Our DFT code projects the states on free atoms' orbitals, made orthogonal by Löwdin's method, and our own script averages over energy, so counts and shares are approximate.", "A shell's centre is the mean energy of the middle 80% of its filled states, over all its element's atoms, and its marks are the means around their 10% and 90% points. Its count includes its share of the bonds, so a formally empty shell has one too.", "Energies are from the valence-band top, and states are counted down to −12 eV, or −17 for V 3d and Se 4p. A shell may have gaps between its marks, so its centre is a mean and needn't be a level. Weight in a distant band can pull a mark far out, and the centre too.", "The shares of the highest filled and the lowest empty state are means over any states that are degenerate with them. Those within 0.3 eV can differ, since a flatter band nearby can outweigh that state.", "The rest of the states lies in shells that aren't named, such as most elements' outer s, or in no orbital, as between the atoms. Most metals' empty p shells aren't projected on, so their neighbours' counts and shares take in part of that weight.", "These states are calculated without spin–orbit coupling, which would split Se 4p.", "The remaining notes are on the crystal's structure and ground state.", "r²SCAN's large moments can open a gap in a chalcogenide or pnictide of Fe, Co or Ni that is really a metal, as FeSe is, though a real gap may also be over twice as wide.", "r²SCAN+rVV10 can choose the wrong magnetic order, or give one to a crystal that really has none."], "caution": "The crystal's structure or ground state is in some doubt; see the notes after the results.", "structure": {"cell": {"a": 3.577, "b": 21.245, "c": 5.803}, "sites": [["Co", "4b", 0.25, 0.1323, 0], ["V", "4b", 0.25, 0.3299, 0.1521], ["Se", "4b", 0.25, 0.1255, 0.3941], ["Se", "4b", 0.25, 0.2334, 0.845], ["Se", "4b", 0.25, 0.4268, 0.3669]], "relaxed_in": "r²SCAN+rVV10", "starting_structure": "a calculated one from the Alexandria database"}, "values": {"filled_shells": {"Co 3d": {"electrons_per_atom": 7.5, "centre_eV": -2.79, "lower_mark_eV": -4.7, "upper_mark_eV": -0.9}, "V 3d": {"electrons_per_atom": 3.8, "centre_eV": -2.07, "lower_mark_eV": -5.3, "upper_mark_eV": -0.3}, "Se 4p": {"electrons_per_atom": 4.5, "centre_eV": -3.17, "lower_mark_eV": -5.3, "upper_mark_eV": -0.9}}, "shares_within_0.3_eV_of_the_valence_band_top_percent": {"V 3d": 43, "Se 4p": 39, "Co 3d": 16, "the rest": 3}, "shares_within_0.3_eV_of_the_conduction_band_bottom_percent": {"Co 3d": 39, "V 3d": 34, "Se 4p": 23, "the rest": 4}, "shares_of_the_highest_filled_state_percent": {"V 3d": 37, "Se 4p": 35, "Co 3d": 26, "the rest": 3}, "shares_of_the_lowest_empty_state_percent": {"Co 3d": 40, "V 3d": 38, "Se 4p": 18, "the rest": 4}}, "ground_state": {"method": "r²SCAN+rVV10", "program": "our DFT code", "energy_above_hull_meV_per_atom": 148, "magnetic_order": "antiferromagnetic"}, "notes_on_the_results": {"notes": ["The remaining notes are on the crystal's structure and ground state.", "In its magnetic order, a distortion strains the crystal by up to 0.6% and shifts atoms by up to 0.04 Å, which is averaged out in the structure that is given."]}, "run_times": {"this_property": ["Our DFT code, r²SCAN+rVV10 single point with density of states (20 atoms, 144 k-points, 800-point k-mesh for the density of states, spin-polarised): 8.0 min on 16 vCPUs (AMD EPYC)."]}}